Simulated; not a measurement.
{"defect": "La in place of Si", "place": "8.6 Å from the electrode's outer plane at interface 1, in the amorphous SiO₂", "stack": "amorphous SiO₂ between Ru(0001) electrodes with 1.1 more O per nm²", "series": ["La in place of the oxide's cation, in a stack of amorphous SiO₂ between Ru(0001) electrodes with 1.1 more O per nm², by its depth"], "model": "The clean cell has 185 atoms and an area of 95 Å², with sides of 9.8 and 9.8 Å. It repeats the electrode and the oxide with no vacuum, so it's a shorted capacitor with two interfaces, whose outer planes of metal are 21.1 Å apart. The electrode is 5 atomic planes of hcp Ru(0001). It has r²SCAN's lattice. The oxide has 1 O atom beyond its formula for each interface. The learned potential PET-MAD melted the oxide and cooled it over 19 ps to its bulk's density, with springs that kept the electrode whole, the silica fully bonded and the layers from mixing. r²SCAN took the lowest of 2 such stacks, tried 14 local disturbances on it (none of the last round lowered it by over 0.06 eV), and relaxed its atoms and period. A later switch of two bonds lowered it by 0.7 eV, and is included. It is one model, and a real interface has many structures. A barrier comes from a straight line through the oxide's inner potentials, extended towards the metal, though in a glass they can bend. ", "method": "Plane-wave PAW DFT, with waves that fade out about a cutoff of 510 eV and end at 561, a shifted 2×2×1 k-mesh and 0.2 eV of Gaussian smearing, extrapolated to none. The meta-GGA r²SCAN and the screened hybrid HSE06 each relaxed all the atoms, and the meta-GGA LAK is a single point on r²SCAN's structures. Each functional's last run had a search for lower electronic states, and a free spin unless a note says otherwise. A hybrid gives the oxide the widest gap of these, and is the least suited to the metal. The learned potential PET-MAD relaxed 11 starts at this site. r²SCAN relaxed 3 of the resulting forms, and then the lowest with its ions moved as for a higher and a lower charge. HSE06 began from r²SCAN's lowest, from any near rival of another charge, and with those moves if a level lay near the Fermi level. Before r²SCAN's lowest form was chosen, another learned potential relaxed 64 distortions of the best so far, and r²SCAN relaxed 1 of the new forms that it gave. The lattice is the clean stack's. Every formation energy includes r²SCAN's step to a 4×4×1 mesh, which is +0.02 eV. The oxide's band edges are its bulk's in the same functional, lined up by the potential at its inner atoms. A glass's lie in the tails of its bands. The cell is neutral, so any charge on the defect comes from the electrodes, whose Fermi level sets it. Every value is for this cell's 10.5 × 10¹³ defects per cm², with no correction to a lone defect. Inside the oxide that density favours smaller charges, lowers a positive defect's levels and raises a negative one's. No value has vibrations or temperature.", "known_errors": "Against 10 measured barriers for electrons, in stacks with stoichiometric interfaces, HSE06 was 1.34 eV off on average (42% of their size), mostly too low. That failed our check, as it did no better between like cases than predicting no change. Against 8 measured barriers for electrons, in stacks with oxidised interfaces, HSE06 was 0.80 eV off on average (25% of their size), mostly too low. That failed our check, as it did no better between like cases than predicting no change. A defect's shift of the barrier had the measured sign in 9 of 9 cases in HSE06, as a median over sites, though 7 of those medians were under 0.1 eV. No formation energy or size of a shift was checked. Where this model's barriers differ from a real gate's, a defect inside the oxide can take another charge there, and its energy differs by about its charge times that. In r²SCAN, doubling the cell's area (at one k-point) lowered the formation energies of charged defects inside the oxide by 0.07 to 0.21 eV in HfO₂ (four cases, averaging 3.5% of their mean size) and by 0.4 to 0.5 eV in SiO₂ (three, 23%). It moved two in amorphous Al₂O₃ by −0.1 and +0.7 eV, the second of which had rebuilt the small cell's glass, and two at an interface by up to 0.06 eV. A harder search, from other random starts, agreed within 0.02 eV in 22 of 23 sampled cases, and lowered one O vacancy in a glass by 1.4 eV (23%). Both used only PET-MAD. Further starts from another learned potential lowered 5 of 50 cases by over 0.1 eV, by a median of 0.4 eV (19%) and up to 4.8, and the method says whether this case had those. No search annealed, so a lower form can still be missed, above all in a glass.", "notes": ["By a continuum model that is good to about a factor of two, with a charge of −1 its periodic copies raise the formation energy by roughly 0.4 eV, against a lone defect's between the same electrodes.", "With a free spin HSE06 makes a false magnet of this electrode (0.32 μB on its average atom), which its values here include.", "In HSE06 the spins of far atoms differ from the clean stack's, which adds noise to that energy."], "conventions": "A formation energy exchanges atoms with double hcp La and Si. A solid element has its r²SCAN structure and no spin, and a hybrid's energy for a metal is a doubtful zero. Edges and peaks count from the Fermi level, and the near atoms' places from the defect, with z rising through the oxide from interface 1 to 2. The barrier runs from the Fermi level to the oxide's conduction edge, and HSE06's is for its own relaxed stack. The bands' shift fades towards a far electrode because the two are shorted. A peak is one in the density of Kohn–Sham states on the oxide's atoms near the defect, between −5 and +2.8 eV, and isn't a charge transition level. An orbital of both spins that lay wholly on those atoms would count as two states. The defect's charge state counts from the clean site, and is inferred from the count of electrons, the spin and the electrode's gain of Bader electrons, where those agree. Other charge states are given if they were found within 0.7 eV in r²SCAN, or 0.35 in HSE06. The electrode's gain is a tenth to four fifths of the charge, since the oxide's polarisation offsets part of it, and its outer layer can take part.", "the_site_in_the_clean_stack_in_r²SCAN": [{"atom": "Si102", "bonds_angstrom": ["O 1.60", "O 1.62", "O 1.63", "O 1.64"], "bader_charge": 3.35}], "formation_energy_eV": {"HSE06": 0.62, "LAK": 0.05, "r²SCAN": 0.38}, "inferred_charge_state": {"HSE06": "−1", "LAK": "−1", "r²SCAN": "−1"}, "electron_barrier_of_the_clean_interface_eV": {"HSE06": 3.37, "LAK": 2.76, "r²SCAN": 3.07}, "agreement_of_the_functionals": {"formation_energy": "within 0.05 eV of zero in some, with a spread of 0.57 eV, or 163% of its mean size"}, "relaxed_structure": {"HSE06": {"bonds_angstrom": {"La186": {"O160": 2.22, "O164": 2.23, "O84": 2.31, "O109": 2.32}}, "largest_move_of_a_host_atom_angstrom": {"within 5 Å": 1.25, "beyond": 0.43}, "near_atoms_angstrom": {"La186": [0.0, 0.0, 0.0], "O160": [-0.18, 2.19, 0.34], "O164": [-0.3, 0.3, -2.19], "O84": [2.27, 0.36, -0.14], "O109": [-1.45, -0.2, 1.8], "O95": [0.44, 1.33, 2.77], "Si123": [-0.65, 0.15, 3.1], "Si145": [0.22, 2.64, 1.79], "O99": [0.93, -2.76, 1.48], "O169": [-3.09, -1.07, -0.89], "O154": [2.04, -2.77, -0.88], "Si115": [0.25, -0.3, -3.53], "Si134": [3.25, 1.36, -0.85], "O144": [0.18, -1.19, 3.54], "O92": [0.98, -1.77, -3.25], "O179": [-0.3, -3.46, -1.77], "Si152": [2.36, -3.07, 0.71]}}, "r²SCAN": {"bonds_angstrom": {"La186": {"O160": 2.24, "O164": 2.24, "O84": 2.32, "O109": 2.34}}, "largest_move_of_a_host_atom_angstrom": {"within 5 Å": 1.26, "beyond": 0.46}}}, "other_minima_without_the_electronic_search": {"r²SCAN": [{"eV_higher": 0.32, "bonded_to": "five O"}]}, "electrons": {"HSE06": {"oxide_edges_nearest_the_defect_in_the_clean_stack_eV": {"valence": -4.14, "conduction": 3.33}, "those_edges_as_the_layer_of_defects_shifts_them_eV": {"valence": -2.54, "conduction": 4.93}, "peaks_that_it_adds_in_that_gap": [{"eV": -2.07, "state": "filled", "states_on_the_near_atoms": 4.6, "mostly_on": ["O164", "O160", "O84", "O109"]}, {"eV": -1.52, "state": "filled", "states_on_the_near_atoms": 5.0, "mostly_on": ["O84", "O160", "O109", "O164"]}, {"eV": -1.11, "state": "filled", "states_on_the_near_atoms": 3.7, "mostly_on": ["O109", "O160", "O84"]}], "bader_electrons_gained_by_the_electrode": -0.57, "bader_charges": {"La186": 2.25, "O160": -1.54, "O164": -1.57, "O84": -1.58, "O109": -1.57}, "their_changes_from_the_clean_stack": {"O160": 0.12, "O164": 0.1, "O84": 0.1, "O109": 0.09}, "spin_on_the_near_atoms_muB": 0.0, "shift_of_the_oxide's_bands_eV_by_distance_from_that_interface": {"5 Å": 1.5, "8 Å": 1.59, "12 Å": 1.6, "15 Å": 1.03, "17 Å": 0.55}}, "LAK": {"oxide_edges_nearest_the_defect_in_the_clean_stack_eV": {"valence": -3.48, "conduction": 2.74}, "those_edges_as_the_layer_of_defects_shifts_them_eV": {"valence": -1.91, "conduction": 4.31}, "peaks_that_it_adds_in_that_gap": [{"eV": -1.52, "state": "filled", "states_on_the_near_atoms": 3.6, "mostly_on": ["O164", "O109"]}, {"eV": -0.99, "state": "filled", "states_on_the_near_atoms": 5.2, "mostly_on": ["O84", "O160", "O109"]}, {"eV": -0.54, "state": "filled", "states_on_the_near_atoms": 4.9, "mostly_on": ["O109", "O160", "O84"]}], "bader_electrons_gained_by_the_electrode": -0.56, "bader_charges": {"La186": 2.22, "O160": -1.55, "O164": -1.58, "O84": -1.59, "O109": -1.58}, "their_changes_from_the_clean_stack": {"O160": 0.14, "O164": 0.12, "O84": 0.11, "O109": 0.11}, "spin_on_the_near_atoms_muB": 0.0, "shift_of_the_oxide's_bands_eV_by_distance_from_that_interface": {"5 Å": 1.47, "8 Å": 1.54, "12 Å": 1.57, "15 Å": 1.03, "17 Å": 0.55}}, "r²SCAN": {"oxide_edges_nearest_the_defect_in_the_clean_stack_eV": {"valence": -3.33, "conduction": 3.04}, "those_edges_as_the_layer_of_defects_shifts_them_eV": {"valence": -1.79, "conduction": 4.58}, "peaks_that_it_adds_in_that_gap": [{"eV": -1.34, "state": "filled", "states_on_the_near_atoms": 4.8, "mostly_on": ["O164", "O160", "O84", "O109"]}, {"eV": -0.57, "state": "filled", "states_on_the_near_atoms": 7.8, "mostly_on": ["O109", "O84", "O160"]}], "bader_electrons_gained_by_the_electrode": -0.55, "bader_charges": {"La186": 2.2, "O160": -1.53, "O164": -1.57, "O84": -1.57, "O109": -1.56}, "their_changes_from_the_clean_stack": {"O160": 0.14, "O164": 0.12, "O84": 0.11, "O109": 0.11}, "spin_on_the_near_atoms_muB": 0.0, "shift_of_the_oxide's_bands_eV_by_distance_from_that_interface": {"5 Å": 1.45, "8 Å": 1.51, "12 Å": 1.54, "15 Å": 1.0, "17 Å": 0.53}}}, "run_times": ["search of the defect's forms with the learned potential PET-MAD (185 atoms): 158 s on 16 vCPUs (AMD EPYC).", "relaxation with r²SCAN, 7 runs (185 atoms): 163 to 1,072 s each on 16 vCPUs (AMD EPYC, Intel Xeon, Intel Xeon 6975P-C).", "single point with r²SCAN, 4 runs (185 atoms): 195 to 1,457 s each on 16 vCPUs (AMD EPYC, AMD EPYC 9755, Intel Xeon).", "relaxations with a learned potential, and not DFT (185 atoms): 11 s on one shared H100.", "relaxation with r²SCAN (185 atoms): 19 s on one H100.", "single point with HSE06 (185 atoms): 1,002 s on one H200.", "relaxation with HSE06, 4 runs (185 atoms): 87 to 164 s each on one H100.", "single point with HSE06, 2 runs (185 atoms): 198 to 279 s each on one H100.", "single point with LAK, 2 runs (185 atoms): 747 to 3,315 s each on 16 vCPUs (AMD EPYC, Intel Xeon Platinum 8488C)."]}